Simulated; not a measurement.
{"fragment": "CH3CH2CH", "formula": "C3H6", "face": "TiN(100)", "about": "Part of a network of reactions for the thermal atomic layer deposition of TiN on itself. The slab was cut from the crystal at rev-vdW-DF2's lattice (a = 4.230 Å), and is 6.4 Å thick, with its lowest 50% of atoms held and N and Ti outermost. In rev-vdW-DF2 it had the lowest surface energy of 6 endings with the film's own formula, of 6 low-index faces that aren't polar, each in its smallest cell. In rev-vdW-DF2's tests of this slab with Cl, CO and an adatom, a finer k-mesh than the energies' moved an energy of adsorption by up to 0.03 eV (1.4%), a wider cell (where the site was the same) by 0.010 eV (0.5%), and more held layers by 0.12 eV (6.2%), where the percentages are of those energies' mean size. Its low work function can bring the program's warning of density in the vacuum, but 7.5 Å more vacuum moved the energies of NH₃, NH₂ and Br by under 0.001 eV (0.1% of their binding). Vibrations are taken on a rigid slab, so by the reduced mass the stretch of a bond to one of its N, other than H's, can be a quarter or more too low.", "method": "Plane-wave PAW DFT. rev-vdW-DF2 made the structures and vibrations, from starts that learned potentials proposed, and r²SCAN+rVV10, optB88-vdW and RPBE are single points on those structures. optB88-vdW is close kin to rev-vdW-DF2, so their agreement shows little, and RPBE has no dispersion, so it binds large fragments too weakly. A star marks what is adsorbed. Each fragment is alone in its cell on a clean face, where a film that grows is crowded and rough. Energies are electronic, with no zero-point energy unless they say so. The slab is Ti48N48, with its lowest 48 atoms held, in a cell of 1.07 nm² by 25 Å, with a dipole correction. Its k-mesh is 2×2 shifted for structures and 3×3 for energies, which are extrapolated from a Gaussian smearing of 0.2 eV. Each energy had a search for lower electronic states. rev-vdW-DF2's also tested for a magnet, and the other methods have spin only where it found one. Free molecules and solids were relaxed in rev-vdW-DF2 too, in cells and meshes of their own, and each method has one cutoff for them and the slab. Atoms count as bonded within 1.22 times the sum of their covalent radii plus 0.1 Å, and hollows of different stacking aren't told apart. Wavenumbers are with the slab held still, so by the reduced mass the stretch of a bond to one of its atoms is too low, by up to about half where that atom is much the lighter.", "search": "The learned potential PET-MAD relaxed 112 starts, which were made by docking it at random sites. It then tried 64 changes to the lowest. Another learned potential relaxed 144 more starts. DFT relaxed 3 of the proposed structures.", "known_errors": ["Against 9 binding energies of H, O and small molecules on Ru, Rh and Ir, derived from measurements, the mean absolute error was 0.33 eV (29% of the mean size) in rev-vdW-DF2, 0.49 (43%) in r²SCAN+rVV10, 0.33 (29%) in optB88-vdW and 0.29 (25%) in RPBE. In rev-vdW-DF2, all of them were too strong. RPBE's error is mostly that of NH₃ and two alkanes, which it binds too weakly or not at all. In rev-vdW-DF2, 7 differences between them of over 0.2 eV (0.61 on average) were 25% off, and 100% had the right sign. So rev-vdW-DF2 missed our pass mark (0.2 eV and 25%, with differences under 50% off and 85% right in sign). Trends between faces are barely tested. No measured case had a halogen, a precursor or a large ligand, or was on Mo or a compound.", "A random 75 early fragments were searched again, about three times as hard and from another seed. In rev-vdW-DF2 that found a state over 0.1 eV lower (3% of a mean formation energy) in 6 of them, by at most 0.8 eV. The larger ones among them had had about 50 to 65 starts on PET-MAD, where later ones have 112."], "first_starts_that_became_something_else_on_PET-MAD": {"CH3CHCH2*": 3}, "formation_energy_eV": {"reaction": "3 CH4(g) → CH3CH2CH* + 3 H2(g)", "rev-vdW-DF2": 2.89, "r²SCAN+rVV10": 3.1, "optB88-vdW": 2.87, "RPBE": 4.09, "range": "1.22 eV, 38% of their mean size (0.23 eV without RPBE)", "signs": "agree"}, "in_rev-vdW-DF2": {"bonded": "C to 1 N and 2 Ti", "bonds_to_the_slab_Å": {"C1–N(s)": [1.46], "C1–Ti(s)": [2.18, 2.59]}, "own_bonds_Å": {"C1–H2": 1.13, "C1–C3": 1.52, "C3–H4": 1.1, "C3–H5": 1.11, "C3–C6": 1.53, "C6–H7": 1.1, "C6–H8": 1.1, "C6–H9": 1.11}, "bader_charge_e": -0.13, "bader_charges_e": {"C1": -0.01, "H2": -0.09, "C3": 0.06, "H4": 0.0, "H5": -0.06, "C6": 0.01, "H7": 0.0, "H8": -0.0, "H9": -0.05}, "work_function_eV": {"clean": 3.17, "with_it": 3.01}, "d_band_centre_of_the_bonded_atoms_when_clean_eV": 0.79, "largest_move_of_a_slab_atom_Å": 0.13, "wavenumbers_cm-1": "63 104 153 223 254 370 535 597 732 807 897 1025 1033 1071 1212 1267 1343 1382 1411 1428 1456 2588 2825 2880 2939 2966 3004", "poses_and_their_eV_above_it_on_the_structures_mesh": [["C to 1 N and 2 Ti", 0.0], ["C to 1 N and 2 Ti", 0.05], ["C to 1 N and 2 Ti; H to 1 Ti", 0.09]], "structure_Å": "C1 0.00 0.00 1.40; H2 1.06 0.19 1.76; C3 -0.76 -0.68 2.53; H4 -0.79 0.01 3.39; H5 -1.83 -0.82 2.25; C6 -0.16 -2.02 2.98; H7 -0.67 -2.42 3.87; H8 0.91 -1.91 3.21; H9 -0.27 -2.80 2.20; Ti(s) -0.54 1.53 -0.05; Ti(s) 2.07 -0.20 -0.15; N(s) -0.08 -0.64 0.09"}, "run_times": ["a search for a fragment's poses with the learned potential PET-MAD (105 atoms): 449 s on 16 vCPUs (AMD EPYC).", "relaxations with a learned potential, and not DFT (105 atoms): 26 s on one shared H100.", "rev-vdW-DF2 relaxation of a slab, 4 runs (96 to 105 atoms): 72 to 230 s each on 16 vCPUs (Intel Xeon).", "rev-vdW-DF2 single point on a slab, with a search for lower electronic states, 3 runs (96 to 105 atoms): 53 to 443 s each on 16 vCPUs (AMD EPYC, Intel Xeon).", "r²SCAN+rVV10 single point on a slab, with a search for lower electronic states, 2 runs (96 to 105 atoms): 141 to 414 s each on 16 vCPUs (AMD EPYC, Intel Xeon).", "optB88-vdW single point on a slab, with a search for lower electronic states, 2 runs (96 to 105 atoms): 53 to 66 s each on 16 vCPUs (AMD EPYC).", "RPBE single point on a slab, with a search for lower electronic states, 2 runs (96 to 105 atoms): 125 to 153 s each on 16 vCPUs (Intel Xeon).", "rev-vdW-DF2 force constants of an adsorbate by finite differences in the DFT code, 2 runs (105 atoms): 492 to 671 s each on 16 vCPUs (AMD EPYC, Intel Xeon)."]}